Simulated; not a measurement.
{"formula": "Sc4CNS2", "space_group": "P-3m1", "property": "optical response and colour of a metal", "method": {"name": "r²SCAN", "program": "dft", "known_error": "In our tests on 21 metals, its reflectance near 633 nm missed the measured one by 4 percentage points in the median, but by 19 to 28 in copper, TiN and AuAl₂, and in an earlier test by 38 in VN."}, "notes": ["The spectrum is that of independent particles, without local fields or spin–orbit coupling. The free electrons' damping isn't calculated, but taken as 0.1 eV. The transitions between bands are smeared by 0.1 eV, and their lifetimes, which would smooth peaks and dips, are left out.", "A reflectance is a flat surface's at normal incidence, and the colour is that of its mirror reflection in daylight. They and ε are means over polarisations. The film is free-standing and has that mean ε, and the sunlight is AM1.5G. The sphere is far smaller than the wavelength, and a value for a range is a mean over photon energy.", "The lowest plasmon is taken as the first energy at which ε₁ rises through zero with an ε₂ under 2, or under 5 if that zero is sharp. The strongest peak of energy loss can lie far higher."], "structure": {"cell": {"a": 3.407, "c": 11.815}, "sites": [["Sc", "2d", "1/3", "2/3", 0.1027], ["Sc", "2d", "1/3", "2/3", 0.3991], ["C", "1a", 0, 0, 0], ["N", "1b", 0, 0, 0.5], ["S", "2d", "1/3", "2/3", 0.7447]], "relaxed_in": "r²SCAN", "starting_structure": "a calculated one from the Open Quantum Materials Database"}, "values": {"unscreened_plasma_energy_of_free_electrons_eV": 3.13, "least_unscreened_plasma_energy_over_polarisations_eV": 0.94, "polarisation_of_plasmon_and_onset": "across c", "lowest_plasmon_eV": 1.17, "interband_onset_eV": 0.43, "width_of_clear_window_above_plasmon_eV": 0.28, "reflectance_percent": {"450 nm": 35, "550 nm": 34, "633 nm": 33, "650 nm": 33}, "permittivity_at_633_nm": {"ε1": 11, "ε2": 7.0}, "interband_ε2": {"0.5 eV": 10, "0.75 eV": 2.7, "1 eV": 0.01, "1.25 eV": 0.06, "1.5 eV": 1.4, "2 eV": 7.2, "3 eV": 6.9, "5 eV": 7.0}, "colour_CIELAB": {"L*": 64, "a*": 1, "b*": 0, "C*": 1}, "sunlight_absorbed_by_an_opaque_piece_percent": 64, "daylight_through_a_10_nm_film_percent": 43, "width_of_hyperbolic_range_eV": 0.33, "absorption_of_a_small_sphere_in_water_um2_per_um3": {"400 to 700 nm": 12, "700 to 1350 nm": 9.0}, "mean_interband_ε2_from_800_to_2500_nm": 2.6}, "ground_state": {"method": "r²SCAN", "program": "dft", "energy_above_hull_meV_per_atom": 43, "magnetic_order": "none"}, "notes_on_the_results": {"notes": ["The free electrons' plasma energy is 3.13 eV (3.8 across c and 0.9 along c). The plasmon is given for light polarised across c, where the crystal conducts best. With the transitions between bands, the lowest plasmon lies at 1.17 eV, where that polarisation's ε₁ rises through zero and ε₂, with the free electrons' part, is 0.90. By axis, the lowest plasmons are: 1.17 eV across c and 0.76 eV (a zero at 0.18 eV is too damped) along c.", "Up to 8 eV, the mean ε₂ of the transitions between bands has local peaks of 14 at 0.6 eV, 9.8 at 2.7 eV, 8.6 at 5.4 eV and 8.2 at 7.2 eV. For light polarised across c, the ε₂ of the transitions between bands first reaches 1 at 0.43 eV. It stays under 1 from the plasmon up to 1.45 eV, which is a clear window of 0.28 eV.", "At 633 nm, by axis, ε is 7.3 + 6.3i across c and 18 + 8.5i along c. Depending on the polarisation, it reflects 29% across c and 41% along c, a contrast of 12 points.", "Between 0.5 and 5 eV, a small sphere of it in water absorbs with its most prominent peak at 1.04 eV, where its cross-section for each volume is 59 μm² per μm³ and ε is −3.5 + 1.3i for the polarisation that absorbs most. The sphere's plasmon needs ε₁ near −3.5 and a small ε₂.", "From 0.80 eV to 1.13 eV the crystal is hyperbolic: ε₁ is negative for one polarisation and positive for another, and in both larger in size than ε₂. The loss matters least at 0.88 eV, where ε is −10 + 2.3i across c and 5.6 + 0.34i along c. Its lower end is set by the positive ε₁, and just beyond it ε is 1.6 + 1.8i along c. Its upper end is set by the negative ε₁, and just beyond it ε is −0.74 + 0.96i across c. The next widest such range is from 0.30 to 0.50 eV."]}, "run_times": {"this_property": ["r²SCAN single point with independent-particle optics (8 atoms, 676 k-points, 91 bands, k·p interpolation between the k-points): 71 s on 4 vCPUs (Intel Xeon)."]}}